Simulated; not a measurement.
{"material": "amorphous In₈₄Sn₆Ga₅Zn₅ oxide", "family": "amorphous oxide semiconductors", "design": {"base": "In", "second": "Sn", "second_percent": 6, "third": "Zn", "third_percent": 5, "fourth": "Ga", "fourth_percent": 5}, "nominal_atomic_percent": {"Ga": 2.0, "In": 33.53, "O": 60.08, "Sn": 2.4, "Zn": 2.0}, "method": "One cell of this glass, which learned potentials quenched from the melt and DFT then relaxed. One cell's values scatter about the glass's. Springs kept the hot anions from pairing. So fast a quench leaves more disorder than a real glass has, and the composition may really crystallise or unmix. VASP then calculated the cells in r²SCAN+rVV10 at one k-point, without spin. A cell counts as relaxed if no force is over 0.15 eV/Å. A learned potential proposes how the ions follow a strain or a field, and directions in which it slides are pinned. That can leave one cell's modulus a fifth too high. The moduli are Voigt's averages, an upper bound. Neighbours are counted within 1.32 times the cation's usual distance to its three nearest anions, and their means are over the cations. The mean bond length averages each kind of bond's median. The formation energy is from the elements' crystals and molecules, whose runs had their own cutoff and k-meshes, with no correction. The electrons' responses are plain r²SCAN's. ε∞ is from our DFT code, by perturbation theory on a 3×3×3 mesh, with the cells as VASP had relaxed them. The ions' part of κ is VASP's, with Born charges from a finite field at one k-point. The spectrum is VASP's, of independent electrons on a 3×3×3 mesh, with the empty bands raised by HSE06's shift. Tauc's line is fitted where α is 30,000 to 200,000 per cm, and no gap is given where it ends well below the cells' lowest transitions. The index is at 633 nm, from our DFT code's ε∞, with that spectrum's dispersion.", "check_against_measurements": {"summary": "Against measurements on dense films and bulk glasses of oxides and oxynitrides, this method's mean error, and its root-mean-square error in a change, were: density 1% low and 5% (45 cases); Young's modulus 18% low and 21% (29 cases); index 1% high and 3% (34 cases); dielectric constant κ 3% low and 37% (76 cases); Tauc gap 13% low and 23% (31 cases, and 1 with no value). Over amorphous materials of all sorts, they were 1% high and 2% for 50 bond lengths, and 1% high and 13% for 53 coordination numbers. No formation energy or thermal conductivity was compared. Those cases had ε∞ from VASP's finite field at one k-point, so the index and κ with our DFT code's ε∞ haven't been compared with measurements.", "properties": {"density": {"bar": "met", "least_change_taken_as_resolved": "12%"}, "Young's modulus": {"bar": "missed, with an error in a change of 21% (23% among films), against a bar of 11% and 64% for predicting no change", "least_change_taken_as_resolved": "26%"}, "refractive index": {"bar": "missed, with an error in a change of 4.1% among films, against a bar of 3.5% and 19% for predicting no change", "least_change_taken_as_resolved": "7%"}, "dielectric constant κ": {"bar": "missed, with an error in a change of 37% (45% among films), against a bar of 15% and 90% for predicting no change", "least_change_taken_as_resolved": "57%"}, "mean bond length": {"bar": "missed, with an error in a change of 2.7% among films, against a bar of 2% and 22% for predicting no change", "least_change_taken_as_resolved": "4%"}, "mean coordination number": {"bar": "missed, with an error in a change of 13% (15% among films), against a bar of 10% and 69% for predicting no change", "least_change_taken_as_resolved": "17%"}}}, "atoms_in_the_cell": {"Ga": 2, "In": 34, "O": 62, "Sn": 3, "Zn": 2}, "density_g_per_cm3": 6.785, "youngs_modulus_gpa": 113.338, "mean_coordination": 5.61, "mean_bond_length_angstrom": 2.14, "formation_energy_ev_per_atom": -1.78, "static_dielectric_constant": 16.553, "refractive_index": 2.195, "bulk_modulus_gpa": 116.903, "shear_modulus_gpa": 42.34, "electronic_dielectric_constant": 4.502, "hse06_gap_between_levels_at_gamma_ev": 2.175, "failures": [], "structure_from_the_learned_potential": {"cubic_cell_side_angstrom": 11.085, "positions_angstrom": {"Ga": [[8.333, 3.988, 10.219], [8.001, 10.822, 4.761]], "In": [[0.814, 0.304, 7.404], [4.069, 9.025, 0.382], [0.492, 5.023, 9.161], [9.417, 2.559, 7.626], [8.634, 6.635, 8.348], [2.711, 2.999, 6.837], [1.332, 8.59, 1.527], [5.374, 9.758, 3.83], [3.064, 8.568, 6.359], [2.099, 0.121, 4.357], [5.71, 3.725, 8.265], [5.68, 2.54, 4.712], [8.494, 10.226, 8.043], [10.327, 11.027, 10.472], [2.186, 5.537, 0.827], [7.355, 10.177, 0.808], [5.526, 6.112, 5.917], [2.727, 3.177, 3.07], [4.628, 0.286, 6.694], [2.512, 1.964, 10.334], [0.109, 2.817, 1.145], [1.149, 8.188, 9.234], [3.834, 6.262, 8.755], [6.348, 0.982, 9.796], [7.718, 7.712, 3.111], [9.591, 7.241, 0.399], [5.614, 9.048, 8.644], [6.318, 6.435, 0.001], [4.284, 6.387, 3.199], [10.194, 10.296, 2.673], [8.89, 5.063, 5.857], [8.157, 2.121, 1.62], [10.711, 5.652, 3.079], [10.513, 8.441, 5.483]], "O": [[4.426, 10.178, 2.062], [6.123, 6.346, 2.056], [4.161, 4.785, 7.319], [10.518, 6.903, 9.568], [8.789, 9.742, 6.039], [9.154, 0.308, 1.312], [9.623, 4.371, 8.643], [8.925, 5.871, 1.978], [10.486, 9.199, 0.683], [1.875, 7.241, 7.406], [0.673, 6.939, 4.488], [7.671, 8.123, 0.886], [6.453, 1.069, 0.936], [6.409, 10.983, 7.911], [5.005, 2.384, 6.673], [3.752, 9.895, 7.914], [9.659, 8.45, 3.544], [4.701, 2.296, 9.668], [3.173, 7.454, 1.711], [7.64, 8.399, 8.633], [6.939, 3.942, 0.82], [7.136, 5.354, 7.19], [1.129, 9.984, 2.986], [1.336, 3.867, 10.697], [7.446, 2.796, 9.023], [2.151, 9.232, 10.783], [3.817, 4.732, 1.904], [4.881, 7.614, 10.136], [6.267, 0.342, 5.041], [2.13, 6.335, 9.939], [2.552, 4.046, 4.991], [0.011, 1.985, 6.325], [5.582, 10.143, 10.516], [9.471, 0.619, 4.124], [5.799, 7.74, 4.267], [1.117, 4.328, 2.274], [8.203, 10.838, 10.061], [0.407, 6.709, 1.337], [3.77, 10.006, 5.044], [9.869, 0.759, 8.368], [2.64, 1.002, 6.167], [9.75, 3.113, 2.703], [7.901, 5.919, 4.293], [7.132, 2.845, 3.307], [9.792, 6.802, 6.636], [9.41, 2.832, 0.008], [3.49, 2.289, 1.035], [1.322, 4.569, 7.347], [1.841, 1.865, 8.458], [5.49, 4.722, 4.277], [8.615, 2.986, 5.749], [1.019, 9.801, 5.917], [4.87, 7.518, 7.328], [1.038, 1.783, 3.505], [3.373, 6.719, 5.119], [4.092, 1.66, 3.631], [8.12, 5.849, 10.261], [0.785, 1.079, 0.213], [0.066, 9.846, 8.769], [5.146, 4.987, 10.005], [7.38, 9.897, 3.128], [10.757, 4.515, 4.887]], "Sn": [[1.62, 5.7, 5.725], [7.176, 4.771, 2.776], [10.398, 2.451, 4.517]], "Zn": [[4.928, 3.583, 0.358], [4.68, 0.993, 1.829]]}}, "structure_relaxed_by_dft": {"cubic_cell_side_angstrom": 11.056, "positions_angstrom": {"Ga": [[8.308, 3.977, 10.197], [7.989, 10.806, 4.761]], "In": [[0.815, 0.295, 7.378], [4.044, 9.022, 0.369], [0.483, 4.988, 9.148], [9.371, 2.542, 7.607], [8.613, 6.61, 8.333], [2.69, 2.983, 6.823], [1.316, 8.557, 1.528], [5.372, 9.738, 3.826], [3.035, 8.559, 6.335], [2.133, 0.143, 4.31], [5.685, 3.722, 8.245], [5.682, 2.54, 4.718], [8.506, 10.178, 8.035], [10.305, 11.006, 10.45], [2.182, 5.525, 0.823], [7.335, 10.156, 0.81], [5.509, 6.101, 5.902], [2.743, 3.178, 3.06], [4.616, 0.288, 6.679], [2.519, 1.951, 10.307], [0.14, 2.78, 1.176], [1.125, 8.159, 9.204], [3.811, 6.254, 8.726], [6.33, 0.978, 9.756], [7.704, 7.689, 3.106], [9.556, 7.22, 0.397], [5.595, 9.029, 8.615], [6.287, 6.434, 11.052], [4.275, 6.381, 3.185], [10.166, 10.268, 2.672], [8.858, 5.034, 5.856], [8.146, 2.125, 1.601], [10.675, 5.629, 3.073], [10.497, 8.411, 5.47]], "O": [[4.433, 10.147, 2.056], [6.103, 6.33, 2.049], [4.141, 4.785, 7.283], [10.481, 6.875, 9.546], [8.782, 9.709, 6.025], [9.145, 0.325, 1.312], [9.585, 4.373, 8.591], [8.888, 5.854, 1.972], [10.445, 9.175, 0.679], [1.862, 7.212, 7.38], [0.677, 6.915, 4.471], [7.638, 8.106, 0.881], [6.442, 1.074, 0.926], [6.41, 10.947, 7.874], [4.994, 2.381, 6.669], [3.72, 9.883, 7.901], [9.65, 8.407, 3.526], [4.67, 2.282, 9.634], [3.166, 7.443, 1.699], [7.613, 8.366, 8.609], [6.926, 3.924, 0.806], [7.103, 5.33, 7.184], [1.136, 9.968, 2.977], [1.345, 3.841, 10.676], [7.421, 2.781, 9.001], [2.122, 9.21, 10.746], [3.828, 4.723, 1.89], [4.851, 7.604, 10.104], [6.253, 0.351, 5.036], [2.115, 6.317, 9.912], [2.537, 4.029, 4.975], [0.012, 1.985, 6.312], [5.557, 10.13, 10.481], [9.463, 0.626, 4.12], [5.797, 7.729, 4.271], [1.128, 4.326, 2.28], [8.184, 10.808, 10.039], [0.395, 6.683, 1.327], [3.768, 9.98, 5.027], [9.856, 0.768, 8.365], [2.628, 0.999, 6.14], [9.72, 3.131, 2.699], [7.879, 5.896, 4.292], [7.106, 2.822, 3.285], [9.751, 6.791, 6.613], [9.427, 2.841, 0.004], [3.475, 2.279, 1.052], [1.315, 4.549, 7.332], [1.83, 1.845, 8.439], [5.472, 4.701, 4.266], [8.554, 2.952, 5.732], [1.03, 9.759, 5.903], [4.849, 7.514, 7.3], [1.031, 1.789, 3.465], [3.366, 6.71, 5.093], [4.081, 1.638, 3.642], [8.089, 5.839, 10.24], [0.81, 1.056, 0.218], [0.013, 9.794, 8.722], [5.126, 4.976, 9.973], [7.38, 9.88, 3.12], [10.713, 4.5, 4.888]], "Sn": [[1.629, 5.687, 5.717], [7.157, 4.753, 2.768], [10.375, 2.449, 4.506]], "Zn": [[4.912, 3.575, 0.366], [4.696, 1.0, 1.839]]}}, "run_times": ["melt and quench on the learned potential PET-MAD-S 1.6, 6 runs (100 to 103 atoms): 2,657 to 8,429 s each on 16 vCPUs (AMD EPYC, Intel Xeon).", "r²SCAN response to a field in our DFT code, 4 runs (100 to 103 atoms): 27 to 35 s each on one H100."]}